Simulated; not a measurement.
{"formula": "Cs2ThW3O12", "space_group": "R-3m", "property": "spin–orbit splittings at the band edges", "method": {"name": "r²SCAN with spin–orbit coupling", "program": "dft", "known_error": "In our tests on 11 semiconductors with no atom heavier than tellurium, r²SCAN's split-off energies were typically 5% under the measured ones (in Carrier and Wei, arXiv:cond-mat/0403409), while its gaps are usually too narrow, and its spin splittings have had only one test against measurement (Sakano et al., arXiv:1205.3005)."}, "notes": ["The bands, and so the gap, were made self-consistent with spin–orbit coupling, with no atom moved.", "The crystal has an inversion, which with time reversal keeps every level twofold, so no band's spins are split.", "Coordinates of k are in the reciprocal axes of the conventional cell.", "The remaining notes are on the crystal's structure and ground state.", "The gap in r²SCAN is typically 20 to 30% too narrow, by our tests.", "With spin–orbit coupling a gap in r²SCAN is usually too narrow, so it needn't be nearer the real one than the gap without."], "caution": "Some of these results are doubtful; see the notes after them.", "values": {"r²SCAN_gap_without_the_coupling_eV": 2.53, "r²SCAN_gap_with_the_coupling_eV": 2.22, "valence_top_at": "zone-boundary point k = (0, 0, 1.5)", "conduction_bottom_at": "zone-boundary point k = (0, 0, 1.5)", "valence_spin_splitting_meV": 0, "valence_spin_splitting_coefficient_α_eV_Å": 0, "conduction_spin_splitting_meV": 0, "conduction_spin_splitting_coefficient_α_eV_Å": 0}, "structure": {"cell": {"a": 7.394, "c": 19.232}, "sites": [["Cs", "6c", 0, 0, 0.3824], ["Th", "3a", 0, 0, 0], ["W", "9d", 0.5, 0, 0.5], ["O", "18h", 0.1218, 0.8782, 0.1763], ["O", "18h", 0.1463, 0.8537, 0.9304]], "relaxed_in": "r²SCAN", "starting_structure": "a calculated one from the Alexandria database"}, "ground_state": {"method": "r²SCAN", "program": "dft", "energy_above_hull_meV_per_atom": 60, "magnetic_order": "none"}, "notes_on_the_results": {"notes": ["Without the coupling, the valence edge at the zone-boundary point k = (0, 0, 1.5) has three levels within 217 meV. With it, the second pair of levels there lies 213 meV lower than the first, and the third 384 meV lower. The closest fit to one threefold level has a split-off energy of 227 meV. That doesn't count as a value, since without the coupling another level lies 636 meV lower, and the coupling here may be strong enough to mingle the two.", "Without the coupling, the conduction edge isn't a threefold level that lies clear of the other bands, so it gets no split-off energy."]}, "run_times": {"this_property": ["r²SCAN+SOC single point with band energies (18 atoms, 3×3×3 k-mesh, with a search for the band edges over many further k-points): 11 s on 16 vCPUs (Intel Xeon)."]}}